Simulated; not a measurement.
{"material": "P6₃/mmc Dy(0001) on Pm-3n Nb₃Pt(111)", "family": "joints between two conductors", "design": {"substrate": "Nb3Pt", "film": "Dy", "fit": 1}, "method": "One abrupt interface between two stoichiometric slabs in vacuum, at 0 K, with the film strained to the substrate. Indices are on the axes of each space group's standard setting. Each crystal was relaxed beforehand in r²SCAN+rVV10 in VASP. The learned potential PET-MAD ranked its faces and endings, and with D3 chose the arrangement, and but for magnetic metals and some other magnets set the film's thinning and inner displacements and each slab's far face, which DFT holds as they are. r²SCAN+rVV10 in our DFT code (PAW, 480 eV, dipole correction) relaxed up to 6 Å on each side of the interface, and the same atoms of each slab alone, for up to three pairs of endings. The values are those of the pair with the highest work of separation less the cost of its two cuts, which is the potential's less what the bare slabs gain in DFT.", "check_against_measurements": {"summary": "The works were compared with published values for 30 pairs. The 6 pairs of solid elements, whose values rest on estimated surface energies, were 0.27 J/m² off (root mean square), but the 24 of a metal on a carbide, nitride or boride, mostly measured as liquid drops and then raised by 28% (the median by which the solid metals' calculated surface energies exceed their liquids' measured surface tensions), were 1.3 J/m² too high on average, and their differences hardly beat predicting none (1.15 against 1.26 J/m²). The work functions of 41 faces, nearly all of elements, were 0.31 eV off, and 0.11 eV too low on average. Works between other compounds, and the distance, are unchecked. About a fifth of the library was added after this comparison: most of its magnets, ordered alloys and semimetals, every crystal of over 24 atoms, and those with Pr, Nd or a noble gas.", "properties": {"work of separation": {"bar": "missed, with an error in a change of 1.18 J/m², against a bar of 0.45 and 1.44 for predicting no change", "least_change_taken_as_resolved": "1.45 J/m²"}, "contact potential": {"bar": "missed, with an error in a change of 0.41 eV, against a bar of 0.30 and 0.82 for predicting no change", "least_change_taken_as_resolved": "0.45 eV"}}}, "known_limit": "Where our DFT code holds a lanthanide's 4f shell in the core, it uses pslibrary's PAW files with an added f projector. That projector was set by agreement with VASP, so a repeat in VASP isn't wholly independent.", "warnings": ["The 4f electrons of Dy are held in the core, as for a trivalent atom, by pslibrary's PAW files with an added f projector that was set by agreement with VASP.", "Nothing tests how far the two crystals would react in time, or whether this interface could be grown. Other faces, endings or oxygen contents can give very different values."], "substrate": {"formula": "Nb3Pt", "space_group": "Pm-3n", "lattice_lengths_A": [5.159, 5.159, 5.159], "face": "(111)", "cells_in_the_ending": 1, "outer_planes_before_relaxing": "Pt, Nb₃ at 0.7 Å, Pt at 1.5 Å, Nb₃ at 2.2 Å", "on_the_relaxed_bare_face": "each element's outermost atom lies at a depth of 0.0 Å for Pt and 0.5 Å for Nb", "bare_work_function_eV": 4.01}, "film": {"formula": "Dy", "space_group": "P6_3/mmc", "lattice_lengths_A": [3.62, 3.62, 5.563], "face": "(0001)", "cells_in_the_ending": 1, "outer_planes_before_relaxing": "Dy, Dy at 2.8 Å", "note": "The lattice lengths are the unstrained crystal's, and the bare levels the strained film's.", "bare_work_function_eV": 3.32}, "fit": "4 cells of Dy(0001) on 1 of Nb₃Pt(111), with [1-210] along [10-1], in 46.1 Å² and 52 atoms; the film is strained by +0.8% and +0.8% in the plane and −0.6% along its normal", "values": {"work_of_separation_J_per_m2": 3.7, "shortest_distance_across_A": 2.75, "contact_potential_eV": -0.68}, "standard_errors": {}, "definitions": {"work_of_separation_J_per_m2": "The energy to part the interface into two relaxed slabs, with the film still strained.", "shortest_distance_across_A": "The shortest distance between an atom of the substrate and one of the film.", "contact_potential_eV": "The film's work function less the substrate's, on the bare faces that join."}, "search": ["the learned potential PET-MAD, with D3's dispersion, relaxed 32 placings of 2 pairs of endings, and has a work of separation of 3.74 J/m² for this one", "Nb₃Pt ends, before relaxing and in one cell of its face, in Pt, Nb₃ at 0.7 Å, Pt at 1.5 Å, Nb₃ at 2.2 Å", "Dy ends, before relaxing and in one cell of its face, in Dy, Dy at 2.8 Å", "the potential has no spin, and was given Y in place of Dy"], "other_endings": ["in the same DFT with Nb₃Pt ending in Nb₃, Pt at 0.7 Å, Nb₃ at 1.5 Å, Pt at 2.2 Å, which ranks 0.27 J/m² behind: contact potential −0.59 eV and work of separation 3.41 J/m², with a bare work function of 3.91 eV for Nb₃Pt and Dy–Nb nearest across (its joined cell's furthest atom, of Dy, moved 0.39 Å)"], "bonding": "shortest distance across 2.75 Å (Dy–Pt, the film's atom first); contacts within 1.17 times their covalent radii and 0.7 Å of both atoms' shortest: Dy–Pt 13.0 per nm² at 2.75–3.21 Å, Dy–Nb 19.5 per nm² at 3.11–3.34 Å", "structure": {"cell_A": [[7.296, 0.0, 0.0], [-3.648, 6.319, 0.0], [0.0, 0.0, 38.4]], "symbols": "Nb Nb Nb Pt Nb Nb Nb Pt Nb Nb Nb Pt Nb Nb Nb Pt Nb Nb Nb Pt Nb Nb Nb Pt Nb Nb Nb Pt Nb Nb Nb Pt Dy Dy Dy Dy Dy Dy Dy Dy Dy Dy Dy Dy Dy Dy Dy Dy Dy Dy Dy Dy", "substrate_atoms": 32, "positions_from_the_learned_potential_A": [[3.01, 4.71, 7.36], [1.71, 0.26, 7.36], [6.22, 1.36, 7.36], [3.64, 2.11, 7.97], [0.98, 5.72, 8.6], [-1.8, 4.31, 8.6], [0.81, 2.62, 8.6], [0.0, 0.0, 9.6], [2.76, 0.49, 10.11], [5.48, 2.15, 10.11], [2.69, 3.68, 10.11], [-0.0, 4.21, 10.89], [0.93, 1.61, 11.63], [5.44, 0.0, 11.63], [4.57, 4.71, 11.64], [3.65, 2.11, 12.34], [-0.91, 2.6, 13.08], [1.84, 4.23, 13.08], [-0.94, 5.81, 13.09], [7.3, 0.0, 13.83], [4.53, 3.63, 14.63], [1.88, 2.11, 14.62], [4.53, 0.57, 14.62], [-0.0, 4.21, 15.2], [2.7, 4.72, 16.04], [-1.79, 6.3, 16.04], [-0.92, 1.62, 16.04], [3.65, 2.1, 17.08], [0.76, 5.77, 17.43], [-1.74, 4.09, 17.42], [0.98, 2.77, 17.42], [-3.65, 6.32, 17.99], [5.48, 1.05, 31.04], [5.47, 3.16, 28.31], [5.47, 1.06, 25.47], [5.4, 3.2, 22.69], [5.55, 1.43, 19.55], [0.0, 4.21, 31.04], [3.64, 0.0, 28.31], [-0.01, 4.22, 25.47], [3.71, 0.04, 22.69], [-0.01, 4.21, 20.02], [1.83, 1.05, 31.04], [1.82, 3.16, 28.31], [1.82, 1.06, 25.47], [1.81, 3.09, 22.69], [2.11, 0.79, 19.55], [3.65, 4.21, 31.04], [7.29, 0.0, 28.31], [3.64, 4.22, 25.47], [7.28, 0.0, 22.53], [3.27, 4.09, 19.55]], "relaxed_positions_A": [[3.01, 4.71, 7.36], [1.71, 0.26, 7.36], [6.22, 1.36, 7.36], [3.64, 2.11, 7.97], [0.98, 5.72, 8.6], [-1.8, 4.31, 8.6], [0.81, 2.62, 8.6], [0.0, 0.0, 9.6], [2.76, 0.49, 10.11], [5.48, 2.15, 10.11], [2.69, 3.68, 10.11], [-0.0, 4.21, 10.89], [0.93, 1.61, 11.63], [5.44, 0.0, 11.63], [4.57, 4.71, 11.64], [3.65, 2.11, 12.34], [-0.92, 2.61, 13.1], [1.85, 4.22, 13.11], [-0.93, 5.81, 13.1], [7.3, 0.0, 13.84], [4.55, 3.67, 14.64], [1.84, 2.11, 14.64], [4.55, 0.54, 14.64], [-0.0, 4.21, 15.22], [2.7, 4.71, 16.07], [-1.79, 6.3, 16.07], [-0.92, 1.62, 16.07], [3.65, 2.11, 17.02], [0.76, 5.75, 17.48], [-1.71, 4.1, 17.48], [0.95, 2.79, 17.48], [-3.65, 6.32, 18.0], [5.47, 1.05, 30.87], [5.46, 3.17, 28.15], [5.46, 1.06, 25.3], [5.39, 3.21, 22.59], [5.55, 1.47, 19.53], [-0.0, 4.21, 30.87], [3.64, 0.01, 28.15], [-0.01, 4.22, 25.3], [3.72, 0.05, 22.59], [-0.0, 4.22, 20.07], [1.82, 1.05, 30.87], [1.82, 3.17, 28.15], [1.81, 1.06, 25.3], [1.83, 3.07, 22.6], [2.14, 0.78, 19.53], [3.65, 4.21, 30.87], [7.29, 0.01, 28.15], [3.64, 4.22, 25.3], [7.29, 0.0, 22.42], [3.25, 4.08, 19.53]], "largest_force_eV_per_A": 0.055}, "run_times": ["structure search with the learned potential PET-MAD and D3 (52 atoms): 102 s on 16 vCPUs (Intel Xeon).", "r²SCAN+rVV10 relaxation of a slab in our DFT code, 5 runs (20 to 52 atoms): 97 to 498 s each on 16 vCPUs (Intel Xeon).", "r²SCAN+rVV10 single point of a slab in our DFT code, 5 runs (20 to 52 atoms): 53 to 332 s each on 16 vCPUs (Intel Xeon)."]}